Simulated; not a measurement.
{"formula": "Pd9Cu2Bi", "space_group": "P4/mmm", "property": "Bader charges", "method": {"name": "r²SCAN, with Bader's analysis of the density", "program": "our DFT code", "known_error": "In our tests on over 100 crystals, our DFT code's and VASP's mean charges of an element differed by 0.01 e in the median, and by about 0.3 e at most, in perchlorates, where our DFT code's match a calculation with all the electrons."}, "notes": ["Sites are numbered by element in the order of the structure's list, and are given only where an element's atoms differ by 0.05 e or more.", "A Bader charge is not an oxidation state: in a salt it's usually smaller, and in an alloy it also counts how the atoms share the space.", "Our own script averages the atoms' charges, and gives any maximum of the density on a bond between two like atoms of a non-metal or metalloid to those atoms.", "Electrons between the atoms, as in an electride, count as an atom's unless the density has a maximum there.", "The values leave out spin–orbit coupling."], "values": {"mean_charges_e": {"Pd": -0.15, "Cu": 0.31, "Bi": 0.72}, "charges_of_unlike_sites_e": {"Pd1": -0.24, "Pd2": -0.12, "Pd3": -0.09, "Pd4": -0.17}, "mean_basin_volumes_Å3": {"Pd": 15.7, "Cu": 11.4, "Bi": 18.0}}, "structure": {"cell": {"a": 4.001, "c": 11.368}, "sites": [["Pd", "1a", 0, 0, 0], ["Pd", "2e", 0, 0.5, 0.5], ["Pd", "2g", 0, 0, 0.3419], ["Pd", "4i", 0, 0.5, 0.1826], ["Cu", "2h", 0.5, 0.5, 0.3439], ["Bi", "1c", 0.5, 0.5, 0]], "relaxed_in": "r²SCAN", "starting_structure": "a calculated one from the Alexandria database"}, "ground_state": {"method": "r²SCAN", "program": "our DFT code", "energy_above_hull_meV_per_atom": 33, "magnetic_order": "none"}, "run_times": {"this_property": ["Our DFT code, r²SCAN single point with Bader charges (12 atoms, 486 k-points): 37 s on 4 vCPUs (AMD EPYC)."]}}